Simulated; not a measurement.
{"formula": "Tl2CaO4", "space_group": "Cmcm", "property": "electric field gradients and quadrupole couplings", "method": {"name": "r²SCAN", "program": "dft", "known_error": "In our tests on 74 crystals, 83 quadrupole couplings of various elements lay typically 10% from the measured ones, and within 25% four times in five, though small ones can be far off."}, "notes": ["The gradients are for atoms at rest. Vzz is the tensor's principal value of largest size. A coupling is the size of eQVzz/h, for the isotope's tabulated quadrupole moment Q (Stone, IAEA, INDC(NDS)-0833, 2021). A site's number counts its element's sites in the structure's order.", "Spin–orbit coupling is left out, which can move the gradients at and beside Tl. In our tests it moved some heavy elements' by next to nothing, and Bi's in Bi₂Se₃ by over half.", "We haven't compared a gradient at Tl with measurement, so the known error doesn't cover it."], "caution": "Some of these results are doubtful; see the notes after them.", "structure": {"cell": {"a": 3.335, "b": 11.074, "c": 10.51}, "sites": [["Tl", "8f", 0, 0.3655, 0.072], ["Ca", "4c", 0, 0.1089, 0.25], ["O", "4a", 0, 0, 0], ["O", "4c", 0, 0.4619, 0.25], ["O", "8f", 0, 0.2804, 0.617]], "relaxed_in": "r²SCAN", "starting_structure": "a measured one from the Crystallography Open Database"}, "values": {"sites": {"Tl": {"Vzz_1e21_V_per_m2": -26.3, "asymmetry": 0.05}, "Ca": {"Vzz_1e21_V_per_m2": 3.12, "asymmetry": 0.82, "isotope": "43Ca", "quadrupole_coupling_size_MHz": 3.08, "highest_NQR_line_MHz": 0.612}, "O1": {"Vzz_1e21_V_per_m2": -8.45, "asymmetry": 0.01, "Vzz_axis": "at 89° to its shortest bond (to Tl)", "isotope": "17O", "quadrupole_coupling_size_MHz": 5.23, "highest_NQR_line_MHz": 1.57}, "O2": {"Vzz_1e21_V_per_m2": -9.24, "asymmetry": 1.0, "isotope": "17O", "quadrupole_coupling_size_MHz": 5.72, "highest_NQR_line_MHz": 1.51}, "O3": {"Vzz_1e21_V_per_m2": 3.66, "asymmetry": 0.53, "Vzz_axis": "at 21° to its shortest bond (to Tl)", "isotope": "17O", "quadrupole_coupling_size_MHz": 2.26, "highest_NQR_line_MHz": 0.648}}}, "ground_state": {"method": "r²SCAN", "program": "dft", "energy_above_hull_meV_per_atom": 0, "magnetic_order": "none"}, "notes_on_the_results": {"notes": ["By Löwdin's projections, O1's p orbital along the axis of Vzz holds 1.81 electrons, and the two across it 1.57 each on average; O2's p orbital along the axis of Vzz holds 1.80 electrons, and the two across it 1.58 each on average; O3's p orbital along the axis of Vzz holds 1.58 electrons, and the two across it 1.68 each on average. These counts move charge from anions to cations, so they compare only between sites with like neighbours, and to about 0.03 electron. In our tests such counts followed large changes of a gradient, but not always those of about 10%.", "Where the asymmetry is near 1, Vzz's sign and axis say little.", "The remaining notes are on the crystal's structure and ground state.", "In r²SCAN, a gap as narrow as this crystal's is often half the real one, or less."]}, "run_times": {"this_property": ["r²SCAN single point with electric field gradients (14 atoms, 192 k-points): 11 s on 4 vCPUs (AMD EPYC).", "r²SCAN single point (14 atoms, 192 k-points): 18 s on 4 vCPUs (AMD EPYC).", "Together these used 1.9 vCPU-minutes."]}}